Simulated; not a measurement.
{"formula": "CrSnF4", "space_group": "C2/c", "property": "magnetic ordering temperature, exchange couplings and magnons", "method": {"name": "r²SCAN+U (U = 1 eV on Cr) fit to collinear orders' energies, with a classical Monte Carlo", "program": "The DFT code and UppASD 6.0.2", "known_error": "On oxides and fluorides with a U it was mostly too low, and came within a quarter of the measured ordering temperature for 7 of 9 in our first test but only 1 of 11 in a second, where it gave 0.1 to 2 times the measured one, and it was far too high for a ferromagnetic iodide."}, "notes": ["The couplings are from the energies of collinear orders, with the relaxed crystal held. 16 runs were made, in cells of up to 24 atoms. The k-meshes have 30 to 60 points.", "The magnons are from linear spin-wave theory without anisotropy.", "The Curie–Weiss temperature is much rougher than an ordering temperature, and can have the wrong sign where couplings compete.", "A coupling's neighbours are the number of such pairs that an atom of its first site has, on average.", "With the same couplings, quantum spins S would have mean-field and Curie–Weiss temperatures (S + 1)/S times as large as these classical ones.", "With a U the couplings and magnons may still be too strong. Classical spins order too low, which can hide that in the temperature.", "The values leave out spin–orbit coupling.", "The remaining notes are on the crystal's structure and ground state.", "In our tests on five chlorides and bromides, the gap in r²SCAN with a U was up to 1.5 eV too narrow. We have tested no fluoride, whose gap may be several eV too narrow.", "r²SCAN+U can choose the wrong magnetic order, or give one to a crystal that really has none."], "structure": {"cell": {"a": 14.036, "b": 4.958, "c": 5.358, "beta": 111.41}, "sites": [["Cr", "4c", 0.25, 0.25, 0], ["Sn", "4e", 0, 0.2471, 0.25], ["F", "8f", 0.0855, 0.072, 0.9926], ["F", "8f", 0.1969, 0.4381, 0.6484]], "relaxed_in": "r²SCAN+U (U = 1 eV on Cr)", "starting_structure": "a calculated one from the Alexandria database"}, "values": {"neel_temperature_K": 9.0, "mean_field_temperature_K": 13, "curie_weiss_temperature_K": 7.1, "model_keeps_the_order": true, "magnon_bandwidth_meV": 3.1, "fastest_magnon_speed_km_per_s": 0.41, "slowest_magnon_speed_km_per_s": 0.26, "mean_spins_with_what_they_induce_μB": {"Cr": 4.0}, "chief_couplings": [{"pair": "Cr–Cr", "distance_Å": 3.65, "neighbours": 4, "spins": "parallel", "J_meV": 0.69}, {"pair": "Cr–Cr", "distance_Å": 4.96, "neighbours": 2, "spins": "parallel", "J_meV": -0.12}, {"pair": "Cr–Cr", "distance_Å": 6.53, "neighbours": 2, "spins": "opposed", "J_meV": -0.02}, {"pair": "Cr–Cr", "distance_Å": 7.3, "neighbours": 2, "spins": "parallel", "J_meV": 0.02}, {"pair": "Cr–Cr", "distance_Å": 7.44, "neighbours": 2, "spins": "opposed", "J_meV": -0.31}, {"pair": "Cr–Cr", "distance_Å": 7.44, "neighbours": 2, "spins": "opposed", "J_meV": -0.03}]}, "ground_state": {"method": "r²SCAN+U", "program": "dft", "energy_above_hull_meV_per_atom": 81, "magnetic_order": "antiferromagnetic"}, "notes_on_the_results": {"notes": ["They are fitted to E = −Σ J e·e over pairs of unit vectors, so a positive J favours parallel spins. There are 7 couplings, out to 7.4 Å, which take in those of longer bonds. Of the couplings, 1 is too small to tell from none, and taken as none. The fit has no separate term for one bond within that reach. The fit misses the energies by 0.02 meV per spin, where those energies span 3.5 meV per spin.", "All of one atom's couplings add up to: Cr +3.29 meV. In such a sum each counts as positive where it favours this order. In the model, parallel spins lie 0.73 meV per spin above this order, with the structure held.", "In the model this order is stable against every small turn, so no spiral, canting or other order lies lower.", "The remaining notes are on the crystal's structure and ground state.", "The crystal's relaxation began in space group P-1 with 12 atoms in the primitive cell, and ended within 0.03 Å of the higher symmetry of space group C2/c."]}, "run_times": {"this_property": ["r²SCAN+U single point, 10 runs (24 atoms, spin-polarised): from 8 s (36 k-points) to 15 s (30 k-points) on 16 vCPUs (AMD EPYC), summing to 1.9 min.", "r²SCAN+U single point, 6 runs (spin-polarised): from 14 s (12 atoms, 60 k-points) to 33 s (24 atoms, 30 k-points) on 4 vCPUs, summing to 2.6 min.", "UppASD, classical Heisenberg Monte Carlo temperature scan with the model's ground state and spin waves (4 spins and 28 couplings per cell, supercells of some thousands of spins): 16 s on 16 vCPUs (Intel Xeon).", "Together these used 45 vCPU-minutes."]}}